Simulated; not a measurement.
{"formula": "KTlCl4", "space_group": "I4_1/a", "property": "Seebeck coefficient against doping and temperature", "of": {"carriers": "holes"}, "method": {"name": "Boltzmann equation at a constant relaxation time, on HSE06's bands with spin–orbit coupling, as our own script fitted them to its levels and r²SCAN's", "program": "The DFT code and BoltzTraP2 26.3.1", "known_error": "In our only tests with gaps over 1 eV in r²SCAN, on three oxides and TiCoSb, whose gaps reach 2.2 eV, it fell short of all 14 measured coefficients, typically by a third."}, "notes": ["BoltzTraP2 interpolated the bands from 45 k-points that symmetry leaves distinct, and misses further points near the edges by about 1 meV.", "Each mass is that of one parabolic band with as many holes and the same conductivity or Seebeck coefficient.", "The values without an axis are for grains of all orientations side by side.", "While one sign of carrier conducts, the coefficient depends on how the relaxation time changes with energy, and not on its length. The second set of values has scattering in proportion to the density of states, which in doped crystals missed measurements by more, nearly always falling short, and sometimes had the wrong sign.", "Doping only moves the Fermi level in the static crystal's bands, which is crude at 10²¹ per cm³. Phonon drag and polarons are left out, and whether the crystal can be so doped or so heated isn't calculated.", "The remaining notes are on the crystal's structure and ground state.", "The gap of a halide in r²SCAN+rVV10 is typically 25 to 35% too narrow, by our tests."], "caution": "Some of these results are doubtful; see the notes after them.", "values": {"net_doping_per_cm3": [1e+18, 1e+19, 1e+20, 1e+21], "seebeck_coefficient_microvolt_per_K": {"300 K": [738, 540, 343, 157], "600 K": [811, 612, 414, 218], "900 K": [848, 649, 451, 254]}, "seebeck_coefficient_with_scattering_by_density_of_states_microvolt_per_K": {"300 K": [655, 458, 265, 105], "600 K": [766, 568, 371, 183], "900 K": [818, 619, 421, 227]}, "seebeck_coefficient_by_axis_microvolt_per_K": {"a": {"300 K": [737, 539, 342, 154], "600 K": [804, 606, 407, 210], "900 K": [840, 641, 443, 245]}, "c": {"300 K": [748, 550, 356, 196], "600 K": [868, 670, 472, 279], "900 K": [900, 702, 503, 305]}}, "conductivity_over_relaxation_time_1e18_per_ohm_m_s": {"300 K": [0.0046, 0.046, 0.45, 4.0], "600 K": [0.0031, 0.031, 0.31, 2.9], "900 K": [0.0024, 0.024, 0.24, 2.3]}, "conductivity_over_relaxation_time_by_axis_1e18_per_ohm_m_s": {"a": {"300 K": [0.0064, 0.064, 0.63, 5.5], "600 K": [0.0042, 0.042, 0.42, 3.8], "900 K": [0.0031, 0.031, 0.31, 2.9]}, "c": {"300 K": [0.001, 0.01, 0.1, 0.87], "600 K": [0.00097, 0.0097, 0.097, 0.97], "900 K": [0.00097, 0.0097, 0.097, 0.98]}}, "fermi_level_below_the_valence_band_top_eV": {"300 K": [-0.16, -0.1, -0.04, 0.03], "600 K": [-0.38, -0.26, -0.14, -0.01], "900 K": [-0.62, -0.44, -0.26, -0.08]}, "conductivity_mass_in_electron_masses": {"300 K": [6.1, 6.1, 6.2, 7.1], "600 K": [9.0, 9.0, 9.1, 9.8], "900 K": [12, 12, 12, 12]}, "seebeck_mass_in_electron_masses": {"300 K": [6.6, 6.6, 6.7, 6.5], "600 K": [5.8, 5.8, 5.8, 5.6], "900 K": [5.2, 5.2, 5.2, 5.0]}, "highest_power_factor_over_relaxation_time_1e10_W_per_m_K2_s": {"300 K": 9.9, "600 K": 14, "900 K": 15}, "doping_at_that_power_factor_per_cm3": {"300 K": 8e+20, "600 K": 1e+21, "900 K": 1e+21}, "seebeck_coefficient_at_that_power_factor_microvolt_per_K": {"300 K": 175, "600 K": 218, "900 K": 254}, "gap_of_these_bands_eV": 3.64}, "structure": {"origin_choice": 2, "cell": {"a": 6.888, "c": 14.901}, "sites": [["K", "4a", 0, 0.25, 0.125], ["Tl", "4b", 0, 0.25, 0.625], ["Cl", "16f", 0.1733, 0.0037, 0.7138]], "relaxed_in": "r²SCAN+rVV10", "starting_structure": "a measured one from the Crystallography Open Database"}, "ground_state": {"method": "r²SCAN+rVV10", "program": "dft", "energy_above_hull_meV_per_atom": 0, "magnetic_order": "none"}, "notes_on_the_results": {"notes": ["The holes are so heavy that they may hop rather than move in bands, which the calculation assumes.", "The bands are r²SCAN's, corrected by a fit to HSE06's own levels at 35 k-points. Near the edges the fit misses a point that is left out of it by about 3 meV, on average.", "The bands have a gap of 3.64 eV, against a gap of 2.74 eV in r²SCAN with spin–orbit coupling.", "Within 0.3 eV of their top, the valence bands have maxima at Γ (one valley), at Γ (one valley, 0.02 eV lower), at Γ (one valley, 0.14 eV lower), at Γ (one valley, 0.17 eV lower) and further off at other points. Valleys with a barrier of under 15 meV between them count as one.", "The highest power factor is sought among the dopings of 10¹⁷ to 10²¹ per cm³ that give the coefficient the carriers' own sign, and leave the Fermi level within 0.5 eV of the gap. At 600 and 900 K it is still rising at one of those limits.", "The remaining notes are on the crystal's structure and ground state.", "Only estimates put some other structures of this formula higher, so one may still be lower. They rest on stored DFT results in the DFT code's r²SCAN, shifted by a fit to the scale of the DFT code's r²SCAN+rVV10. Only the shift depends on structures that a learned potential relaxed."]}, "run_times": {"this_property": ["r²SCAN single point, 2 runs (12 atoms): 8 s (32 k-points) and 13 s (128 k-points) on 4 vCPUs (AMD EPYC).", "r²SCAN single point with band energies, 2 runs (12 atoms, 32 k-points): 8 s (bands at 4 k-points) and 16 s (bands at 34 k-points) on 4 vCPUs (AMD EPYC).", "r²SCAN+SOC single point with band energies, 5 runs (12 atoms, 32 k-points): from 7 s (bands at 3 k-points) to 22 s (bands at 42 k-points) on 16 vCPUs (AMD EPYC), summing to 55 s.", "Gaussian-process model of a hybrid's correction to the bands, 3 runs: 1 s each on 4 vCPUs (AMD EPYC), summing to 3 s.", "HSE06+SOC single point with band energies, 2 runs (12 atoms, 16 k-points, light settings): 69 s (bands at 12 k-points) and 1.8 min (bands at 18 k-points) on 16 vCPUs (AMD EPYC).", "BoltzTraP2, band interpolation and Boltzmann transport (12 atoms, 18 bands, 45 irreducible k-points): 5 s on 4 vCPUs (AMD EPYC).", "BoltzTraP2, band interpolation and search for valleys (12 atoms, 18 bands, 45 irreducible k-points): 3 s on 4 vCPUs (AMD EPYC).", "Together these used 66 vCPU-minutes."]}}